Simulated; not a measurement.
{"series": "Ions by the loss of X from SbCl2X, in the gas", "what_changes": "the ligand X", "about": "These values are gathered from the members' own records, and the series may have further members that aren't given here. A pair of members is compared in the methods that have both. The methods disagree on it if two put it in opposite orders, each by more than any stated margin, and it's otherwise too close to tell if one is within that margin. Signs are counted likewise. A percentage is null where the mean size is within the margin. Agreement between methods doesn't show that they're right.", "quantities": [{"quantity": "the threshold at 0 K of dissociative attachment, with the electron on what is lost, in eV", "methods_and_checks": ["A threshold is the least energy that an electron has to bring for the parts at rest, with no barrier or resonance calculated, and a negative one means that the step gives out energy. Single points in PySCF, in a triple-zeta basis with diffuse functions (quadruple zeta for CCSD(T)), on ωB97X-D3(BJ) structures, with a shared spin–orbit shift and, unless the value is vertical, zero-point energy. A member may never have been made. Each ion has the lowest form that any start reached. Other isomers weren't searched for, and may lie lower. Thresholds of attachment aren't checked against measurements."], "members": [{"member": "e⁻ + SbHCl2 → SbCl2 + H⁻ (X = H)", "ωB97M-V": 1.81, "PBE0-D3(BJ)": 1.91, "r²SCAN-D4": 1.83, "B2GP-PLYP-D3(BJ)": 2.0, "CCSD(T)": 1.89}, {"member": "e⁻ + SbEtCl2 → SbCl2 + C2H5⁻ (X = Et)", "ωB97M-V": 2.64, "PBE0-D3(BJ)": 2.72, "r²SCAN-D4": 2.6, "B2GP-PLYP-D3(BJ)": 2.71, "CCSD(T)": 2.65}, {"member": "e⁻ + Sb(iPr)Cl2 → SbCl2 + iPr⁻ (X = iPr, isopropyl)", "ωB97M-V": 2.57, "PBE0-D3(BJ)": 2.61, "r²SCAN-D4": 2.45, "B2GP-PLYP-D3(BJ)": 2.63, "CCSD(T)": 2.56}, {"member": "e⁻ + Sb(tBu)Cl2 → SbCl2 + tBu⁻ (X = tBu, tert-butyl)", "ωB97M-V": 2.38, "PBE0-D3(BJ)": 2.38, "r²SCAN-D4": 2.19, "B2GP-PLYP-D3(BJ)": 2.41, "CCSD(T)": 2.33}, {"member": "e⁻ + Sb(CF3)Cl2 → SbCl2 + CF3⁻ (X = CF3, trifluoromethyl)", "ωB97M-V": 0.47, "PBE0-D3(BJ)": 0.64, "r²SCAN-D4": 0.59, "B2GP-PLYP-D3(BJ)": 0.54, "CCSD(T)": 0.52}, {"member": "e⁻ + Sb(vinyl)Cl2 → SbCl2 + C2H3⁻ (X = vinyl, vinyl)", "ωB97M-V": 2.11, "PBE0-D3(BJ)": 2.23, "r²SCAN-D4": 2.13, "B2GP-PLYP-D3(BJ)": 2.23, "CCSD(T)": 2.17}, {"member": "e⁻ + SbPhCl2 → SbCl2 + Ph⁻ (X = Ph)", "ωB97M-V": 1.8, "PBE0-D3(BJ)": 1.93, "r²SCAN-D4": 1.82, "B2GP-PLYP-D3(BJ)": 1.94, "CCSD(T)": 1.85}, {"member": "e⁻ + Sb(SiMe3)Cl2 → SbCl2 + SiMe3⁻ (X = SiMe3, trimethylsilyl)", "ωB97M-V": 1.68, "PBE0-D3(BJ)": 1.81, "r²SCAN-D4": 1.69, "B2GP-PLYP-D3(BJ)": 1.82, "CCSD(T)": 1.63}, {"member": "e⁻ + SbFCl2 → SbCl2 + F⁻ (X = F)", "ωB97M-V": 1.26, "PBE0-D3(BJ)": 1.26, "r²SCAN-D4": 1.35, "B2GP-PLYP-D3(BJ)": 1.24, "CCSD(T)": 1.35}, {"member": "e⁻ + SbCl2Br → SbCl2 + Br⁻ (X = Br)", "ωB97M-V": -0.54, "PBE0-D3(BJ)": -0.44, "r²SCAN-D4": -0.47, "B2GP-PLYP-D3(BJ)": -0.44, "CCSD(T)": -0.49}, {"member": "e⁻ + SbCl2I → SbCl2 + I⁻ (X = I)", "ωB97M-V": -0.9, "PBE0-D3(BJ)": -0.77, "r²SCAN-D4": -0.84, "B2GP-PLYP-D3(BJ)": -0.74, "CCSD(T)": -0.84}, {"member": "e⁻ + SbCl2(NCO) → SbCl2 + NCO⁻ (X = NCO, isocyanato)", "ωB97M-V": -0.17, "PBE0-D3(BJ)": -0.09, "r²SCAN-D4": -0.1, "B2GP-PLYP-D3(BJ)": -0.13, "CCSD(T)": -0.17}, {"member": "e⁻ + SbCl2(NHMe) → SbCl2 + NHMe⁻ (X = NHMe, methylamido)", "ωB97M-V": 2.23, "PBE0-D3(BJ)": 2.26, "r²SCAN-D4": 2.18, "B2GP-PLYP-D3(BJ)": 2.29, "CCSD(T)": 2.26}, {"member": "e⁻ + SbCl2(NHtBu) → SbCl2 + NHtBu⁻ (X = NHtBu, tert-butylamido)", "ωB97M-V": 1.96, "PBE0-D3(BJ)": 2.01, "r²SCAN-D4": 1.88, "B2GP-PLYP-D3(BJ)": 2.02, "CCSD(T)": 1.95}, {"member": "e⁻ + SbCl2(NMe2) → SbCl2 + NMe2⁻ (X = NMe2, dimethylamido)", "ωB97M-V": 1.9, "PBE0-D3(BJ)": 1.89, "r²SCAN-D4": 1.77, "B2GP-PLYP-D3(BJ)": 1.98, "CCSD(T)": 1.97}, {"member": "e⁻ + SbCl2(NEtMe) → SbCl2 + NEtMe⁻ (X = NEtMe, ethylmethylamido)", "ωB97M-V": 1.78, "PBE0-D3(BJ)": 1.79, "r²SCAN-D4": 1.66, "B2GP-PLYP-D3(BJ)": 1.86, "CCSD(T)": 1.84}, {"member": "e⁻ + SbCl2(NEt2) → SbCl2 + NEt2⁻ (X = NEt2, diethylamido)", "ωB97M-V": 1.69, "PBE0-D3(BJ)": 1.7, "r²SCAN-D4": 1.55, "B2GP-PLYP-D3(BJ)": 1.78, "CCSD(T)": 1.74}, {"member": "e⁻ + SbCl2(NiPr2) → SbCl2 + NiPr2⁻ (X = NiPr2, diisopropylamido)", "ωB97M-V": 1.66, "PBE0-D3(BJ)": 1.67, "r²SCAN-D4": 1.51, "B2GP-PLYP-D3(BJ)": 1.74}, {"member": "e⁻ + SbCl2(OMe) → SbCl2 + OCH3⁻ (X = OMe, methoxo)", "ωB97M-V": 1.59, "PBE0-D3(BJ)": 1.55, "r²SCAN-D4": 1.54, "B2GP-PLYP-D3(BJ)": 1.65, "CCSD(T)": 1.68}, {"member": "e⁻ + SbCl2(OEt) → SbCl2 + OEt⁻ (X = OEt, ethoxo)", "ωB97M-V": 1.5, "PBE0-D3(BJ)": 1.47, "r²SCAN-D4": 1.42, "B2GP-PLYP-D3(BJ)": 1.56, "CCSD(T)": 1.58}, {"member": "e⁻ + SbCl2(OiPr) → SbCl2 + OiPr⁻ (X = OiPr, isopropoxo)", "ωB97M-V": 1.44, "PBE0-D3(BJ)": 1.41, "r²SCAN-D4": 1.36, "B2GP-PLYP-D3(BJ)": 1.5, "CCSD(T)": 1.51}, {"member": "e⁻ + SbCl2(OtBu) → SbCl2 + OtBu⁻ (X = OtBu, tert-butoxo)", "ωB97M-V": 1.32, "PBE0-D3(BJ)": 1.31, "r²SCAN-D4": 1.24, "B2GP-PLYP-D3(BJ)": 1.39, "CCSD(T)": 1.37}, {"member": "e⁻ + SbCl2(OSiMe3) → SbCl2 + OSiMe3⁻ (X = OSiMe3, trimethylsiloxo)", "ωB97M-V": 0.94, "PBE0-D3(BJ)": 0.99, "r²SCAN-D4": 0.91, "B2GP-PLYP-D3(BJ)": 1.01, "CCSD(T)": 0.96}, {"member": "e⁻ + SbCl2(SH) → SbCl2 + SH⁻ (X = SH, sulfanyl)", "ωB97M-V": 0.29, "PBE0-D3(BJ)": 0.4, "r²SCAN-D4": 0.34, "B2GP-PLYP-D3(BJ)": 0.38, "CCSD(T)": 0.32}, {"member": "e⁻ + SbCl2(SMe) → SbCl2 + SMe⁻ (X = SMe, methanethiolato)", "ωB97M-V": 0.69, "PBE0-D3(BJ)": 0.82, "r²SCAN-D4": 0.76, "B2GP-PLYP-D3(BJ)": 0.81, "CCSD(T)": 0.73}], "agreement": {"margin": 0.05, "all methods": {"on_each_member's_sign": {"agree": 25, "disagree": 0}, "on_each_pair's_order": {"agree": 281, "disagree": 3, "too_close_to_tell": 16}}, "PBE0-D3(BJ) against ωB97M-V": {"on_each_member's_sign": {"agree": 25, "disagree": 0}, "on_each_pair's_order": {"agree": 289, "disagree": 0, "too_close_to_tell": 11}, "mean_difference": 0.0544, "mean_absolute_difference_as_percent_of_the_mean_size": 4.3, "mean_absolute_difference_in_changes_between_members_as_percent_of_their_mean_size": 7.1}, "r²SCAN-D4 against ωB97M-V": {"on_each_member's_sign": {"agree": 25, "disagree": 0}, "on_each_pair's_order": {"agree": 284, "disagree": 2, "too_close_to_tell": 14}, "mean_difference": -0.0296, "mean_absolute_difference_as_percent_of_the_mean_size": 5.2, "mean_absolute_difference_in_changes_between_members_as_percent_of_their_mean_size": 9.9}, "B2GP-PLYP-D3(BJ) against ωB97M-V": {"on_each_member's_sign": {"agree": 25, "disagree": 0}, "on_each_pair's_order": {"agree": 289, "disagree": 0, "too_close_to_tell": 11}, "mean_difference": 0.0832, "mean_absolute_difference_as_percent_of_the_mean_size": 5.7, "mean_absolute_difference_in_changes_between_members_as_percent_of_their_mean_size": 4.6}, "CCSD(T) against ωB97M-V": {"on_each_member's_sign": {"agree": 24, "disagree": 0}, "on_each_pair's_order": {"agree": 268, "disagree": 0, "too_close_to_tell": 8}, "mean_difference": 0.0383, "mean_absolute_difference_as_percent_of_the_mean_size": 3.3, "mean_absolute_difference_in_changes_between_members_as_percent_of_their_mean_size": 4.2}}}, {"quantity": "the threshold at 0 K of dissociative ionisation, in eV", "methods_and_checks": ["A threshold is the least energy that an electron has to bring for the parts at rest, with no barrier or resonance calculated, and a negative one means that the step gives out energy. Single points in PySCF, in a triple-zeta basis with diffuse functions (quadruple zeta for CCSD(T)), on ωB97X-D3(BJ) structures, with a shared spin–orbit shift and, unless the value is vertical, zero-point energy. A member may never have been made. Each ion has the lowest form that any start reached. Other isomers weren't searched for, and may lie lower. The check that follows covers only the members that are marked as within it. On 16 measured thresholds of dissociative ionisation (of halomethanes, three hydrides and three carbonyls), ωB97M-V is off by a mean of 0.25 eV (2.1%), which passes the limit of 3% that was set beforehand, as do its trends."], "members": [{"member": "e⁻ + SbHCl2 → SbCl2⁺ + H + 2 e⁻ (X = H)", "ωB97M-V": 10.9, "PBE0-D3(BJ)": 10.82, "r²SCAN-D4": 10.85, "B2GP-PLYP-D3(BJ)": 10.79, "CCSD(T)": 10.89}, {"member": "e⁻ + SbEtCl2 → SbCl2⁺ + C2H5 + 2 e⁻ (X = Et)", "ωB97M-V": 10.73, "PBE0-D3(BJ)": 10.66, "r²SCAN-D4": 10.5, "B2GP-PLYP-D3(BJ)": 10.65, "CCSD(T)": 10.7}, {"member": "e⁻ + Sb(iPr)Cl2 → SbCl2⁺ + iPr + 2 e⁻ (X = iPr, isopropyl)", "ωB97M-V": 10.61, "PBE0-D3(BJ)": 10.53, "r²SCAN-D4": 10.36, "B2GP-PLYP-D3(BJ)": 10.56, "CCSD(T)": 10.61}, {"member": "e⁻ + Sb(tBu)Cl2 → SbCl2⁺ + tBu + 2 e⁻ (X = tBu, tert-butyl)", "ωB97M-V": 10.58, "PBE0-D3(BJ)": 10.46, "r²SCAN-D4": 10.29, "B2GP-PLYP-D3(BJ)": 10.55, "CCSD(T)": 10.6}, {"member": "e⁻ + Sb(CF3)Cl2 → SbCl2⁺ + CF3 + 2 e⁻ (X = CF3, trifluoromethyl)", "ωB97M-V": 10.64, "PBE0-D3(BJ)": 10.47, "r²SCAN-D4": 10.43, "B2GP-PLYP-D3(BJ)": 10.48, "CCSD(T)": 10.57}, {"member": "e⁻ + Sb(vinyl)Cl2 → SbCl2⁺ + C2H3 + 2 e⁻ (X = vinyl, vinyl)", "ωB97M-V": 11.14, "PBE0-D3(BJ)": 11.08, "r²SCAN-D4": 10.93, "B2GP-PLYP-D3(BJ)": 11.12, "CCSD(T)": 11.11}, {"member": "e⁻ + SbPhCl2 → SbCl2⁺ + Ph + 2 e⁻ (X = Ph)", "ωB97M-V": 11.25, "PBE0-D3(BJ)": 11.18, "r²SCAN-D4": 11.01, "B2GP-PLYP-D3(BJ)": 11.29, "CCSD(T)": 11.25}, {"member": "e⁻ + Sb(SiMe3)Cl2 → SbCl2⁺ + SiMe3 + 2 e⁻ (X = SiMe3, trimethylsilyl)", "ωB97M-V": 10.94, "PBE0-D3(BJ)": 10.86, "r²SCAN-D4": 10.71, "B2GP-PLYP-D3(BJ)": 10.87, "CCSD(T)": 10.82}, {"member": "e⁻ + SbFCl2 → SbCl2⁺ + F + 2 e⁻ (X = F)", "ωB97M-V": 12.93, "PBE0-D3(BJ)": 12.81, "r²SCAN-D4": 12.97, "B2GP-PLYP-D3(BJ)": 12.87, "CCSD(T)": 12.97}, {"member": "e⁻ + SbCl2Br → SbCl2⁺ + Br + 2 e⁻ (X = Br)", "ωB97M-V": 11.02, "PBE0-D3(BJ)": 11.15, "r²SCAN-D4": 11.19, "B2GP-PLYP-D3(BJ)": 11.07, "CCSD(T)": 11.05}, {"member": "e⁻ + SbCl2I → SbCl2⁺ + I + 2 e⁻ (X = I)", "ωB97M-V": 10.35, "PBE0-D3(BJ)": 10.53, "r²SCAN-D4": 10.5, "B2GP-PLYP-D3(BJ)": 10.45, "CCSD(T)": 10.37}, {"member": "e⁻ + SbCl2(NCO) → SbCl2⁺ + NCO + 2 e⁻ (X = NCO, isocyanato)", "ωB97M-V": 11.64, "PBE0-D3(BJ)": 11.65, "r²SCAN-D4": 11.59, "B2GP-PLYP-D3(BJ)": 11.75, "CCSD(T)": 11.69}, {"member": "e⁻ + SbCl2(NHMe) → SbCl2⁺ + NHMe + 2 e⁻ (X = NHMe, methylamido)", "ωB97M-V": 10.95, "PBE0-D3(BJ)": 10.86, "r²SCAN-D4": 10.77, "B2GP-PLYP-D3(BJ)": 10.93, "CCSD(T)": 10.98}, {"member": "e⁻ + SbCl2(NHtBu) → SbCl2⁺ + NHtBu + 2 e⁻ (X = NHtBu, tert-butylamido)", "ωB97M-V": 11.03, "PBE0-D3(BJ)": 10.95, "r²SCAN-D4": 10.84, "B2GP-PLYP-D3(BJ)": 11.02, "CCSD(T)": 11.04}, {"member": "e⁻ + SbCl2(NMe2) → SbCl2⁺ + NMe2 + 2 e⁻ (X = NMe2, dimethylamido)", "ωB97M-V": 10.7, "PBE0-D3(BJ)": 10.62, "r²SCAN-D4": 10.51, "B2GP-PLYP-D3(BJ)": 10.72, "CCSD(T)": 10.76}, {"member": "e⁻ + SbCl2(NEtMe) → SbCl2⁺ + NEtMe + 2 e⁻ (X = NEtMe, ethylmethylamido)", "ωB97M-V": 10.68, "PBE0-D3(BJ)": 10.61, "r²SCAN-D4": 10.49, "B2GP-PLYP-D3(BJ)": 10.71, "CCSD(T)": 10.75}, {"member": "e⁻ + SbCl2(NEt2) → SbCl2⁺ + NEt2 + 2 e⁻ (X = NEt2, diethylamido)", "ωB97M-V": 10.69, "PBE0-D3(BJ)": 10.61, "r²SCAN-D4": 10.48, "B2GP-PLYP-D3(BJ)": 10.73, "CCSD(T)": 10.76}, {"member": "e⁻ + SbCl2(NiPr2) → SbCl2⁺ + NiPr2 + 2 e⁻ (X = NiPr2, diisopropylamido)", "ωB97M-V": 10.73, "PBE0-D3(BJ)": 10.64, "r²SCAN-D4": 10.49, "B2GP-PLYP-D3(BJ)": 10.75}, {"member": "e⁻ + SbCl2(OMe) → SbCl2⁺ + OCH3 + 2 e⁻ (X = OMe, methoxo)", "ωB97M-V": 11.38, "PBE0-D3(BJ)": 11.26, "r²SCAN-D4": 11.26, "B2GP-PLYP-D3(BJ)": 11.43, "CCSD(T)": 11.5}, {"member": "e⁻ + SbCl2(OEt) → SbCl2⁺ + OEt + 2 e⁻ (X = OEt, ethoxo)", "note": "OEt keeps 1 imaginary mode, of up to 64i cm⁻¹, which pushing the atoms that way didn't remove.", "ωB97M-V": 11.38, "PBE0-D3(BJ)": 11.25, "r²SCAN-D4": 11.25, "B2GP-PLYP-D3(BJ)": 11.45, "CCSD(T)": 11.52}, {"member": "e⁻ + SbCl2(OiPr) → SbCl2⁺ + OiPr + 2 e⁻ (X = OiPr, isopropoxo)", "ωB97M-V": 11.5, "PBE0-D3(BJ)": 11.37, "r²SCAN-D4": 11.36, "B2GP-PLYP-D3(BJ)": 11.56, "CCSD(T)": 11.62}, {"member": "e⁻ + SbCl2(OtBu) → SbCl2⁺ + OtBu + 2 e⁻ (X = OtBu, tert-butoxo)", "ωB97M-V": 11.42, "PBE0-D3(BJ)": 11.3, "r²SCAN-D4": 11.28, "B2GP-PLYP-D3(BJ)": 11.49, "CCSD(T)": 11.54}, {"member": "e⁻ + SbCl2(OSiMe3) → SbCl2⁺ + OSiMe3 + 2 e⁻ (X = OSiMe3, trimethylsiloxo)", "ωB97M-V": 12.17, "PBE0-D3(BJ)": 12.05, "r²SCAN-D4": 12.01, "B2GP-PLYP-D3(BJ)": 12.26, "CCSD(T)": 12.29}, {"member": "e⁻ + SbCl2(SH) → SbCl2⁺ + SH + 2 e⁻ (X = SH, sulfanyl)", "ωB97M-V": 10.89, "PBE0-D3(BJ)": 10.92, "r²SCAN-D4": 10.88, "B2GP-PLYP-D3(BJ)": 10.84, "CCSD(T)": 10.85}, {"member": "e⁻ + SbCl2(SMe) → SbCl2⁺ + SMe + 2 e⁻ (X = SMe, methanethiolato)", "ωB97M-V": 10.82, "PBE0-D3(BJ)": 10.84, "r²SCAN-D4": 10.79, "B2GP-PLYP-D3(BJ)": 10.81, "CCSD(T)": 10.81}], "agreement": {"margin": 0.05, "all methods": {"on_each_member's_sign": {"agree": 25, "disagree": 0}, "on_each_pair's_order": {"agree": 254, "disagree": 11, "too_close_to_tell": 35}}, "PBE0-D3(BJ) against ωB97M-V": {"on_each_member's_sign": {"agree": 25, "disagree": 0}, "on_each_pair's_order": {"agree": 266, "disagree": 4, "too_close_to_tell": 30}, "mean_difference": -0.0636, "mean_absolute_difference_as_percent_of_the_mean_size": 0.8, "mean_absolute_difference_in_changes_between_members_as_percent_of_their_mean_size": 13.9}, "r²SCAN-D4 against ωB97M-V": {"on_each_member's_sign": {"agree": 25, "disagree": 0}, "on_each_pair's_order": {"agree": 260, "disagree": 7, "too_close_to_tell": 33}, "mean_difference": -0.133, "mean_absolute_difference_as_percent_of_the_mean_size": 1.5, "mean_absolute_difference_in_changes_between_members_as_percent_of_their_mean_size": 22.7}, "B2GP-PLYP-D3(BJ) against ωB97M-V": {"on_each_member's_sign": {"agree": 25, "disagree": 0}, "on_each_pair's_order": {"agree": 271, "disagree": 1, "too_close_to_tell": 28}, "mean_difference": 0.0032, "mean_absolute_difference_as_percent_of_the_mean_size": 0.5, "mean_absolute_difference_in_changes_between_members_as_percent_of_their_mean_size": 13.7}, "CCSD(T) against ωB97M-V": {"on_each_member's_sign": {"agree": 24, "disagree": 0}, "on_each_pair's_order": {"agree": 252, "disagree": 0, "too_close_to_tell": 24}, "mean_difference": 0.0296, "mean_absolute_difference_as_percent_of_the_mean_size": 0.5, "mean_absolute_difference_in_changes_between_members_as_percent_of_their_mean_size": 12.8}}}, {"quantity": "the threshold at 0 K of dissociative attachment, with the electron on what remains, in eV", "methods_and_checks": ["A threshold is the least energy that an electron has to bring for the parts at rest, with no barrier or resonance calculated, and a negative one means that the step gives out energy. Single points in PySCF, in a triple-zeta basis with diffuse functions (quadruple zeta for CCSD(T)), on ωB97X-D3(BJ) structures, with a shared spin–orbit shift and, unless the value is vertical, zero-point energy. A member may never have been made. Each ion has the lowest form that any start reached. Other isomers weren't searched for, and may lie lower. Thresholds of attachment aren't checked against measurements."], "members": [{"member": "e⁻ + SbHCl2 → SbCl2⁻ + H (X = H)", "note": "The methods disagree on the spin of SbCl2⁻: the triplet is lower in PBE0-D3(BJ) and r²SCAN-D4, by up to 0.10 eV. The relaxed SbCl2⁻ is taken as the singlet in every method.", "ωB97M-V": 0.69, "PBE0-D3(BJ)": 0.71, "r²SCAN-D4": 0.78, "B2GP-PLYP-D3(BJ)": 0.68, "CCSD(T)": 0.72}, {"member": "e⁻ + SbEtCl2 → SbCl2⁻ + C2H5 (X = Et)", "note": "The methods disagree on the spin of SbCl2⁻: the triplet is lower in PBE0-D3(BJ) and r²SCAN-D4, by up to 0.10 eV. The relaxed SbCl2⁻ is taken as the singlet in every method.", "ωB97M-V": 0.51, "PBE0-D3(BJ)": 0.54, "r²SCAN-D4": 0.43, "B2GP-PLYP-D3(BJ)": 0.55, "CCSD(T)": 0.53}, {"member": "e⁻ + Sb(iPr)Cl2 → SbCl2⁻ + iPr (X = iPr, isopropyl)", "note": "The methods disagree on the spin of SbCl2⁻: the triplet is lower in PBE0-D3(BJ) and r²SCAN-D4, by up to 0.10 eV. The relaxed SbCl2⁻ is taken as the singlet in every method.", "ωB97M-V": 0.39, "PBE0-D3(BJ)": 0.41, "r²SCAN-D4": 0.3, "B2GP-PLYP-D3(BJ)": 0.46, "CCSD(T)": 0.44}, {"member": "e⁻ + Sb(tBu)Cl2 → SbCl2⁻ + tBu (X = tBu, tert-butyl)", "note": "The methods disagree on the spin of SbCl2⁻: the triplet is lower in PBE0-D3(BJ) and r²SCAN-D4, by up to 0.10 eV. The relaxed SbCl2⁻ is taken as the singlet in every method.", "ωB97M-V": 0.36, "PBE0-D3(BJ)": 0.34, "r²SCAN-D4": 0.23, "B2GP-PLYP-D3(BJ)": 0.45, "CCSD(T)": 0.43}, {"member": "e⁻ + Sb(CF3)Cl2 → SbCl2⁻ + CF3 (X = CF3, trifluoromethyl)", "note": "The methods disagree on the spin of SbCl2⁻: the triplet is lower in PBE0-D3(BJ) and r²SCAN-D4, by up to 0.10 eV. The relaxed SbCl2⁻ is taken as the singlet in every method.", "ωB97M-V": 0.42, "PBE0-D3(BJ)": 0.35, "r²SCAN-D4": 0.37, "B2GP-PLYP-D3(BJ)": 0.38, "CCSD(T)": 0.4}, {"member": "e⁻ + Sb(vinyl)Cl2 → SbCl2⁻ + C2H3 (X = vinyl, vinyl)", "note": "The methods disagree on the spin of SbCl2⁻: the triplet is lower in PBE0-D3(BJ) and r²SCAN-D4, by up to 0.10 eV. The relaxed SbCl2⁻ is taken as the singlet in every method.", "ωB97M-V": 0.93, "PBE0-D3(BJ)": 0.96, "r²SCAN-D4": 0.86, "B2GP-PLYP-D3(BJ)": 1.01, "CCSD(T)": 0.94}, {"member": "e⁻ + SbPhCl2 → SbCl2⁻ + Ph (X = Ph)", "note": "The methods disagree on the spin of SbCl2⁻: the triplet is lower in PBE0-D3(BJ) and r²SCAN-D4, by up to 0.10 eV. The relaxed SbCl2⁻ is taken as the singlet in every method.", "ωB97M-V": 1.04, "PBE0-D3(BJ)": 1.06, "r²SCAN-D4": 0.95, "B2GP-PLYP-D3(BJ)": 1.18, "CCSD(T)": 1.08}, {"member": "e⁻ + Sb(SiMe3)Cl2 → SbCl2⁻ + SiMe3 (X = SiMe3, trimethylsilyl)", "note": "The methods disagree on the spin of SbCl2⁻: the triplet is lower in PBE0-D3(BJ) and r²SCAN-D4, by up to 0.10 eV. The relaxed SbCl2⁻ is taken as the singlet in every method.", "ωB97M-V": 0.72, "PBE0-D3(BJ)": 0.74, "r²SCAN-D4": 0.64, "B2GP-PLYP-D3(BJ)": 0.77, "CCSD(T)": 0.65}, {"member": "e⁻ + SbFCl2 → SbCl2⁻ + F (X = F)", "note": "The methods disagree on the spin of SbCl2⁻: the triplet is lower in PBE0-D3(BJ) and r²SCAN-D4, by up to 0.10 eV. The relaxed SbCl2⁻ is taken as the singlet in every method.", "ωB97M-V": 2.71, "PBE0-D3(BJ)": 2.69, "r²SCAN-D4": 2.9, "B2GP-PLYP-D3(BJ)": 2.77, "CCSD(T)": 2.8}, {"member": "e⁻ + SbCl2Br → SbCl2⁻ + Br (X = Br)", "note": "The methods disagree on the spin of SbCl2⁻: the triplet is lower in PBE0-D3(BJ) and r²SCAN-D4, by up to 0.10 eV. The relaxed SbCl2⁻ is taken as the singlet in every method.", "ωB97M-V": 0.81, "PBE0-D3(BJ)": 1.03, "r²SCAN-D4": 1.12, "B2GP-PLYP-D3(BJ)": 0.97, "CCSD(T)": 0.88}, {"member": "e⁻ + SbCl2I → SbCl2⁻ + I (X = I)", "note": "The methods disagree on the spin of SbCl2⁻: the triplet is lower in PBE0-D3(BJ) and r²SCAN-D4, by up to 0.10 eV. The relaxed SbCl2⁻ is taken as the singlet in every method.", "ωB97M-V": 0.14, "PBE0-D3(BJ)": 0.41, "r²SCAN-D4": 0.43, "B2GP-PLYP-D3(BJ)": 0.35, "CCSD(T)": 0.21}, {"member": "e⁻ + SbCl2(NCO) → SbCl2⁻ + NCO (X = NCO, isocyanato)", "note": "The methods disagree on the spin of SbCl2⁻: the triplet is lower in PBE0-D3(BJ) and r²SCAN-D4, by up to 0.10 eV. The relaxed SbCl2⁻ is taken as the singlet in every method.", "ωB97M-V": 1.43, "PBE0-D3(BJ)": 1.53, "r²SCAN-D4": 1.52, "B2GP-PLYP-D3(BJ)": 1.64, "CCSD(T)": 1.52}, {"member": "e⁻ + SbCl2(NHMe) → SbCl2⁻ + NHMe (X = NHMe, methylamido)", "note": "The methods disagree on the spin of SbCl2⁻: the triplet is lower in PBE0-D3(BJ) and r²SCAN-D4, by up to 0.10 eV. The relaxed SbCl2⁻ is taken as the singlet in every method.", "ωB97M-V": 0.73, "PBE0-D3(BJ)": 0.74, "r²SCAN-D4": 0.7, "B2GP-PLYP-D3(BJ)": 0.83, "CCSD(T)": 0.81}, {"member": "e⁻ + SbCl2(NHtBu) → SbCl2⁻ + NHtBu (X = NHtBu, tert-butylamido)", "note": "The methods disagree on the spin of SbCl2⁻: the triplet is lower in PBE0-D3(BJ) and r²SCAN-D4, by up to 0.10 eV. The relaxed SbCl2⁻ is taken as the singlet in every method.", "ωB97M-V": 0.81, "PBE0-D3(BJ)": 0.83, "r²SCAN-D4": 0.78, "B2GP-PLYP-D3(BJ)": 0.92, "CCSD(T)": 0.87}, {"member": "e⁻ + SbCl2(NMe2) → SbCl2⁻ + NMe2 (X = NMe2, dimethylamido)", "note": "The methods disagree on the spin of SbCl2⁻: the triplet is lower in PBE0-D3(BJ) and r²SCAN-D4, by up to 0.10 eV. The relaxed SbCl2⁻ is taken as the singlet in every method.", "ωB97M-V": 0.48, "PBE0-D3(BJ)": 0.5, "r²SCAN-D4": 0.44, "B2GP-PLYP-D3(BJ)": 0.62, "CCSD(T)": 0.59}, {"member": "e⁻ + SbCl2(NEtMe) → SbCl2⁻ + NEtMe (X = NEtMe, ethylmethylamido)", "note": "The methods disagree on the spin of SbCl2⁻: the triplet is lower in PBE0-D3(BJ) and r²SCAN-D4, by up to 0.10 eV. The relaxed SbCl2⁻ is taken as the singlet in every method.", "ωB97M-V": 0.47, "PBE0-D3(BJ)": 0.49, "r²SCAN-D4": 0.43, "B2GP-PLYP-D3(BJ)": 0.61, "CCSD(T)": 0.58}, {"member": "e⁻ + SbCl2(NEt2) → SbCl2⁻ + NEt2 (X = NEt2, diethylamido)", "note": "The methods disagree on the spin of SbCl2⁻: the triplet is lower in PBE0-D3(BJ) and r²SCAN-D4, by up to 0.10 eV. The relaxed SbCl2⁻ is taken as the singlet in every method.", "ωB97M-V": 0.47, "PBE0-D3(BJ)": 0.49, "r²SCAN-D4": 0.42, "B2GP-PLYP-D3(BJ)": 0.62, "CCSD(T)": 0.59}, {"member": "e⁻ + SbCl2(NiPr2) → SbCl2⁻ + NiPr2 (X = NiPr2, diisopropylamido)", "note": "The methods disagree on the spin of SbCl2⁻: the triplet is lower in PBE0-D3(BJ) and r²SCAN-D4, by up to 0.10 eV. The relaxed SbCl2⁻ is taken as the singlet in every method.", "ωB97M-V": 0.51, "PBE0-D3(BJ)": 0.52, "r²SCAN-D4": 0.43, "B2GP-PLYP-D3(BJ)": 0.65}, {"member": "e⁻ + SbCl2(OMe) → SbCl2⁻ + OCH3 (X = OMe, methoxo)", "note": "The methods disagree on the spin of SbCl2⁻: the triplet is lower in PBE0-D3(BJ) and r²SCAN-D4, by up to 0.10 eV. The relaxed SbCl2⁻ is taken as the singlet in every method.", "ωB97M-V": 1.17, "PBE0-D3(BJ)": 1.14, "r²SCAN-D4": 1.19, "B2GP-PLYP-D3(BJ)": 1.33, "CCSD(T)": 1.33}, {"member": "e⁻ + SbCl2(OEt) → SbCl2⁻ + OEt (X = OEt, ethoxo)", "note": "The methods disagree on the spin of SbCl2⁻: the triplet is lower in PBE0-D3(BJ) and r²SCAN-D4, by up to 0.10 eV. The relaxed SbCl2⁻ is taken as the singlet in every method. OEt keeps 1 imaginary mode, of up to 64i cm⁻¹, which pushing the atoms that way didn't remove.", "ωB97M-V": 1.16, "PBE0-D3(BJ)": 1.13, "r²SCAN-D4": 1.19, "B2GP-PLYP-D3(BJ)": 1.35, "CCSD(T)": 1.35}, {"member": "e⁻ + SbCl2(OiPr) → SbCl2⁻ + OiPr (X = OiPr, isopropoxo)", "note": "The methods disagree on the spin of SbCl2⁻: the triplet is lower in PBE0-D3(BJ) and r²SCAN-D4, by up to 0.10 eV. The relaxed SbCl2⁻ is taken as the singlet in every method.", "ωB97M-V": 1.28, "PBE0-D3(BJ)": 1.25, "r²SCAN-D4": 1.3, "B2GP-PLYP-D3(BJ)": 1.45, "CCSD(T)": 1.45}, {"member": "e⁻ + SbCl2(OtBu) → SbCl2⁻ + OtBu (X = OtBu, tert-butoxo)", "note": "The methods disagree on the spin of SbCl2⁻: the triplet is lower in PBE0-D3(BJ) and r²SCAN-D4, by up to 0.10 eV. The relaxed SbCl2⁻ is taken as the singlet in every method.", "ωB97M-V": 1.21, "PBE0-D3(BJ)": 1.18, "r²SCAN-D4": 1.21, "B2GP-PLYP-D3(BJ)": 1.39, "CCSD(T)": 1.37}, {"member": "e⁻ + SbCl2(OSiMe3) → SbCl2⁻ + OSiMe3 (X = OSiMe3, trimethylsiloxo)", "note": "The methods disagree on the spin of SbCl2⁻: the triplet is lower in PBE0-D3(BJ) and r²SCAN-D4, by up to 0.10 eV. The relaxed SbCl2⁻ is taken as the singlet in every method.", "ωB97M-V": 1.95, "PBE0-D3(BJ)": 1.93, "r²SCAN-D4": 1.95, "B2GP-PLYP-D3(BJ)": 2.15, "CCSD(T)": 2.12}, {"member": "e⁻ + SbCl2(SH) → SbCl2⁻ + SH (X = SH, sulfanyl)", "note": "The methods disagree on the spin of SbCl2⁻: the triplet is lower in PBE0-D3(BJ) and r²SCAN-D4, by up to 0.10 eV. The relaxed SbCl2⁻ is taken as the singlet in every method.", "ωB97M-V": 0.67, "PBE0-D3(BJ)": 0.8, "r²SCAN-D4": 0.81, "B2GP-PLYP-D3(BJ)": 0.74, "CCSD(T)": 0.68}, {"member": "e⁻ + SbCl2(SMe) → SbCl2⁻ + SMe (X = SMe, methanethiolato)", "note": "The methods disagree on the spin of SbCl2⁻: the triplet is lower in PBE0-D3(BJ) and r²SCAN-D4, by up to 0.10 eV. The relaxed SbCl2⁻ is taken as the singlet in every method.", "ωB97M-V": 0.61, "PBE0-D3(BJ)": 0.72, "r²SCAN-D4": 0.73, "B2GP-PLYP-D3(BJ)": 0.71, "CCSD(T)": 0.64}], "agreement": {"margin": 0.05, "all methods": {"on_each_member's_sign": {"agree": 25, "disagree": 0}, "on_each_pair's_order": {"agree": 254, "disagree": 11, "too_close_to_tell": 35}}, "PBE0-D3(BJ) against ωB97M-V": {"on_each_member's_sign": {"agree": 25, "disagree": 0}, "on_each_pair's_order": {"agree": 266, "disagree": 4, "too_close_to_tell": 30}, "mean_difference": 0.0328, "mean_absolute_difference_as_percent_of_the_mean_size": 6.1, "mean_absolute_difference_in_changes_between_members_as_percent_of_their_mean_size": 13.4}, "r²SCAN-D4 against ωB97M-V": {"on_each_member's_sign": {"agree": 25, "disagree": 0}, "on_each_pair's_order": {"agree": 259, "disagree": 7, "too_close_to_tell": 34}, "mean_difference": 0.0176, "mean_absolute_difference_as_percent_of_the_mean_size": 10.0, "mean_absolute_difference_in_changes_between_members_as_percent_of_their_mean_size": 21.9}, "B2GP-PLYP-D3(BJ) against ωB97M-V": {"on_each_member's_sign": {"agree": 25, "disagree": 0}, "on_each_pair's_order": {"agree": 271, "disagree": 1, "too_close_to_tell": 28}, "mean_difference": 0.116, "mean_absolute_difference_as_percent_of_the_mean_size": 13.9, "mean_absolute_difference_in_changes_between_members_as_percent_of_their_mean_size": 13.1}, "CCSD(T) against ωB97M-V": {"on_each_member's_sign": {"agree": 24, "disagree": 0}, "on_each_pair's_order": {"agree": 252, "disagree": 0, "too_close_to_tell": 24}, "mean_difference": 0.0758, "mean_absolute_difference_as_percent_of_the_mean_size": 9.5, "mean_absolute_difference_in_changes_between_members_as_percent_of_their_mean_size": 12.8}}}]}